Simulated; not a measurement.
{"formula": "Fr2ZrW3O12", "space_group": "C2", "property": "point defect", "of": {"defect": "Ba on Fr's site"}, "method": {"name": "HSE06 supercell at one k-point, with the atoms held where r²SCAN left them after a search in PBEsol, and corrected for its size", "program": "VASP 6.6.1, with our DFT code for the band gap and the permittivities, and pydefect 0.10.1 for the correction", "known_error": "Twenty donors' levels were 0.13 eV from measured ones on average, but the eight deeper than 0.1 eV were 0.3 off and the worst 1.2."}, "notes": ["Charges from +1 to −1 were calculated, in a supercell of 72 atoms whose images lie 10.5 Å apart. There, at one mean-value k-point, away from Γ, VASP relaxed eleven defect structures with PBEsol, and then, with r²SCAN, the best at each charge that the defect held. A relaxation stops, often at its first step in the second functional, once it is predicted to gain under 4 meV more in the first or 8 meV in the second, and that gain is counted. One that runs out of steps may have up to 50 meV left. The size correction (after Kumagai and Oba) uses a static permittivity of 19 to 26 by axis.", "Only the nearest neighbours are listed, so longer bonds may be left out.", "In such a compound of W, HSE06's gap may be too wide as well as too narrow, and the levels' depths err with it.", "The remaining notes are on the crystal's structure and ground state.", "Nearly all the compounds of Fr from which the hull is built are copies of like elements' compounds, so a missing competing phase is likelier than usual.", "In a wide-gap oxide of Ti, V, Nb, Ta, Mo or W, the gap in r²SCAN is typically 0 to 15% below the measured edge of absorption, by our tests."], "caution": "Some of these results are doubtful; see the notes after them.", "structure": {"cell": {"a": 12.809, "b": 7.478, "c": 7.409, "beta": 124.93}, "sites": [["Fr", "4c", 0.1274, 0, 0.3775], ["Zr", "2a", 0, 0.5262, 0], ["W", "2b", 0, 0.4798, 0.5], ["W", "4c", 0.247, 0.735, 0.9796], ["O", "4c", 0.0617, 0.5257, 0.3288], ["O", "4c", 0.1214, 0.3238, 0.689], ["O", "4c", 0.1275, 0.6922, 0.6924], ["O", "4c", 0.1316, 0.3288, 0.0577], ["O", "4c", 0.1354, 0.718, 0.0659], ["O", "4c", 0.1901, 0.0125, 0.9399]], "relaxed_in": "r²SCAN", "starting_structure": "a guess, made by putting other elements into another crystal's structure, with its cell estimated from like compounds, by learned potentials and a fit to DFT's volumes"}, "values": {"host_band_gap_eV": 4.39, "stable_charges": null, "transition_levels": [{"charges": "+1/0", "above_valence_band_eV": null, "below_conduction_band_eV": null}, {"charges": "0/-1", "above_valence_band_eV": null, "below_conduction_band_eV": null}]}, "ground_state": {"method": "r²SCAN", "program": "our DFT code", "energy_above_hull_meV_per_atom": 0, "magnetic_order": "none"}, "notes_on_the_results": {"notes": ["VASP then ran HSE06 on four of the defect's structures and on the perfect cell, with the atoms held. Those are the states that were stable in r²SCAN or might become so, and the hybrid hasn't tested any other charge. The valence-band top is the perfect cell's highest level, moved by r²SCAN's step from its k-point to the true top, and the gap of 4.4 eV is HSE06's by our DFT code. These values leave out spin–orbit coupling, which narrows the ground state's gap by 0.05 eV.", "The study in r²SCAN has these doubts. An electron traps itself beside it by 0.65 eV, and in the perfect crystal by 0.53 eV, so the defect hardly binds it, and the energy and levels at a charge of 0 aren't counted. The hybrid ran only on its structures, so a level beside a charge of 0 isn't settled here either.", "As the Fermi level rises through the gap, the defect's charge seems to go from +1 to 0, then −1. (+1/0) isn't settled, and came out 3.84 eV above the valence-band top and 0.55 eV below the conduction-band bottom. (0/−1) isn't settled, and came out 3.97 eV above the valence-band top and 0.41 eV below the conduction-band bottom.", "Counting from the valence-band top, the study from r²SCAN's energies, in the same gap, has (+1/0) at 3.74 eV. That study's energy at a charge of 0 isn't plain r²SCAN's, whose self-interaction tends to spread a carrier. The trapped electron's energy is taken from its orbital, as calculated in the same structure without that carrier. Not all of that study's levels are settled.", "At a charge of +1, it has 12 O at 2.71 to 3.90 Å, where Fr had 16 O at 3.17 to 3.81 Å (of which 4 O are now 3.99 to 4.71 Å away), and lies 1.0 Å off the site. At a charge of 0, with one unpaired electron and 56% of the atoms' spin on one W, it has 12 O at 2.70 to 3.92 Å, where Fr had 16 O at 3.17 to 3.81 Å (of which 4 O are now 3.98 to 4.69 Å away), and lies 1.0 Å off the site. At a charge of −1, it has 8 O at 2.72 to 3.96 Å, where Fr had 16 O at 3.17 to 3.81 Å (of which 8 O are now 3.86 to 4.54 Å away), and lies 1.0 Å off the site.", "With self-interaction taken out, the study in r²SCAN traps an electron 0.65 eV from the conduction-band bottom, at a charge of 0. Methods can differ by half an eV or more on such a carrier, even on one structure.", "At a charge of −1 the extra electrons spread widely from each of the search's usual starting structures that settled in PBEsol, whose conduction band lies too low. So four distorted starting structures were relaxed again at a k-point where that band lies 0.11 eV higher. None gave a settled structure with those electrons localised in the gap. A DX centre isn't ruled out."]}, "run_times": {"this_property": ["Our DFT code, r²SCAN single point (18 atoms, 3×3×3 k-mesh): 34 s on 4 vCPUs (Intel Xeon).", "Our DFT code, HSE06 single point with band energies (18 atoms, 16 k-points, bands at 2 k-points): 1.7 min on 16 vCPUs (Intel Xeon).", "Our DFT code, r²SCAN single point with band energies (18 atoms, 4×4×4 k-mesh, bands at 4 k-points): 93 s on 4 vCPUs (Intel Xeon).", "Our DFT code, r²SCAN DFPT Γ-point phonons, permittivity and Born charges with their ground state (18 atoms, 3×3×3 k-mesh, 4×4×4 k-mesh for the field's response in a reduced basis): 8.2 min on 16 vCPUs (AMD EPYC).", "pydefect, finite-size charge corrections, 20 runs: 2 to 4 s each on 4 vCPUs (AMD EPYC), summing to 51 s.", "Its runs, timed or not, include those on the perfect crystal, and the semilocal search for the defect's structures."]}}